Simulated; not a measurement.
{"formula": "HgNpCl3", "space_group": "P-1", "property": "effective masses", "method": {"name": "r²SCAN+rVV10 without spin–orbit coupling or phonons, as the bare bands' conductivity masses, averaged over each edge's carriers at 300 K", "program": "The DFT code and BoltzTraP2 26.3.1"}, "notes": ["A carrier's mass is the harmonic mean over directions.", "The distance to the next band is the least at one k-point, among the states within 0.1 eV of the edge.", "The moments are held in their order, which a real crystal may have lost at 300 K. Another order, even of nearly the same energy, can halve or double a heavy mass.", "Values are capped at 50 mₑ. A heavier mass is only rough, and the interpolation's noise can make it far too light.", "In reality an actinide's 5f bands are much changed by spin–orbit coupling and by correlation, which are left out, so the figures for any edge that is made of them are only a rough guide.", "The remaining notes are on the crystal's structure and ground state.", "A partly filled 5f shell has several states in r²SCAN, and a calculation can end in one that is up to 0.1 eV per atom above the lowest, with another gap and another ranking of the magnetic orders.", "The ground state's moments on neptunium are the spins alone, without the orbital moments that spin–orbit coupling brings. The real moments on neptunium, and their order, may be quite different, or they may vanish.", "r²SCAN puts the filled 5f levels of neptunium too high and the empty ones too low, so the real gap may be much wider than r²SCAN's, as it was by 1.5 to 2 eV in our tests of three dioxides.", "With spin–orbit coupling a gap in r²SCAN+rVV10 is usually too narrow, so it needn't be nearer the real one than the gap without.", "r²SCAN+rVV10 can choose the wrong magnetic order, or give one to a crystal that really has none."], "caution": "Some of these results are doubtful; see the notes after them.", "values": {"electron_mass_mₑ": 25, "electron_masses_by_direction_mₑ": {"at 24° from [101]": 14, "at 23° from [110]": 29, "at 13° from [011]": "over 50"}, "electron_density_of_states_mass_mₑ": 10, "effective_density_of_conduction_states_at_300_K_per_cm3": 8.5e+20, "distance_to_the_next_conduction_band_of_its_spin_eV": 0.02, "hole_mass_mₑ": 30, "hole_masses_by_direction_mₑ": {"at 4° from [101]": 18, "at 9° from [1−1−1]": 26, "at 6° from [110]": "over 50"}, "hole_density_of_states_mass_mₑ": 11, "effective_density_of_valence_states_at_300_K_per_cm3": 9e+20, "distance_to_the_next_valence_band_of_its_spin_eV": 0.0}, "structure": {"cell": {"a": 6.952, "b": 7.214, "c": 7.909, "alpha": 86.68, "beta": 124.12, "gamma": 112.12}, "sites": [["Hg", "2i", 0.2435, 0.4814, 0.0115], ["Np", "2i", 0.1497, 0.8113, 0.4644], ["Cl", "2i", 0.2315, 0.4616, 0.4992], ["Cl", "2i", 0.2319, 0.0504, 0.7727], ["Cl", "2i", 0.321, 0.0339, 0.249]], "relaxed_in": "r²SCAN+rVV10", "starting_structure": "a calculated one from the Alexandria database"}, "ground_state": {"method": "r²SCAN+rVV10", "program": "dft", "energy_above_hull_meV_per_atom": 161, "magnetic_order": "antiferromagnetic"}, "notes_on_the_results": {"notes": ["Electrons: 13.8 mₑ at 24° from [101], 28.8 at 23° from [110] and 86 at 13° from [011], with a harmonic mean of 25.3. Their density-of-states mass, with all bands and valleys, is 10.5 mₑ. At the edge's own wavevector, the next band of its spin lies 0.06 eV higher. Among the states within 0.1 eV of the edge, that vertical distance falls to about 0.02 eV.", "Holes: 18.4 mₑ at 4° from [101], 26.0 at 9° from [1−1−1] and 150 at 6° from [110], with a harmonic mean of 30.1. Their density-of-states mass, with all bands and valleys, is 10.9 mₑ. At the edge's own wavevector, the next band of its spin lies 0.08 eV lower. Among the states within 0.1 eV of the edge, that vertical distance falls to zero.", "The magnetic cell is twice as large as the crystal's primitive cell. That folds the bands, so the next band can be the same one, brought from another wavevector.", "The remaining notes are on the crystal's structure and ground state.", "The crystal's relaxation moved far from the starting structure.", "The crystal's strongest bonds, judged by their lengths, formed layers before its relaxation, and now form a three-dimensional network."], "on_the_method": {"known_error": "We have no test on magnets or on bands as narrow as its electrons' and holes', whose masses depend strongly on the functional, and whose real carriers often hop as small polarons."}}, "run_times": {"this_property": ["r²SCAN+rVV10 single point with band energies, 4 runs (20 atoms, 72 k-points, spin-polarised): from 35 min (bands at 151 k-points) to 49 min (bands at 320 k-points) on 16 vCPUs (Intel Xeon), summing to 2.8 h.", "BoltzTraP2, band interpolation and Boltzmann transport (20 atoms, 30 bands, 161 irreducible k-points): 4 s on 4 vCPUs (AMD EPYC).", "Together these used 45 vCPU-hours."]}}